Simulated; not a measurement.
{"formula": "Na6Mo10O33", "space_group": "P-1", "property": "refractive index and optical absorption", "method": {"name": "r²SCAN by independent particles, moved to HSE06's gap, without excitons, local fields, phonons or spin–orbit coupling", "program": "dft", "known_error": "In our tests on 54 crystals with direct gaps over 1.2 eV, it missed the refractive index measured below the gap by 3% on average, while Abbe numbers were about a quarter too high, and absorption near the edge was often only half the measured."}, "notes": ["The onsets share the error of HSE06's gap. In our tests on 35 oxides of early transition metals to which it gave over 4 eV, HSE06's gap was always wider than the measured one, mostly an edge of absorption, by 1.0 eV on average.", "Coordinates of k are in the reciprocal axes of the conventional cell.", "The remaining notes are on the crystal's structure and ground state.", "In a wide-gap oxide of Ti, V, Nb, Ta, Mo or W, the gap in r²SCAN is typically 0 to 15% below the measured edge of absorption, by our tests."], "caution": "The crystal's structure or ground state is in some doubt; see the notes after the results.", "structure": {"cell": {"a": 7.547, "b": 8.14, "c": 12.348, "alpha": 70.8, "beta": 70.85, "gamma": 80.2}, "sites": [["Na", "2i", 0.1247, 0.8699, 0.7558], ["Na", "2i", 0.3728, 0.5453, 0.2481], ["Na", "2i", 0.39, 0.1432, 0.2153], ["Mo", "2i", 0.0481, 0.2695, 0.5054], ["Mo", "2i", 0.1716, 0.4258, 0.6832], ["Mo", "2i", 0.2133, 0.1109, 0.9802], ["Mo", "2i", 0.2224, 0.5196, 0.9672], ["Mo", "2i", 0.451, 0.734, 0.4884], ["O", "1a", 0, 0, 0], ["O", "2i", 0.0185, 0.0642, 0.5997], ["O", "2i", 0.0108, 0.3466, 0.0085], ["O", "2i", 0.0347, 0.5803, 0.3746], ["O", "2i", 0.0954, 0.5736, 0.7639], ["O", "2i", 0.1855, 0.2498, 0.3677], ["O", "2i", 0.1707, 0.224, 0.7917], ["O", "2i", 0.1949, 0.6635, 0.5173], ["O", "2i", 0.1966, 0.0628, 0.1299], ["O", "2i", 0.2894, 0.4923, 0.0922], ["O", "2i", 0.2836, 0.309, 0.5342], ["O", "2i", 0.3578, 0.6744, 0.8497], ["O", "2i", 0.3509, 0.321, 0.9166], ["O", "2i", 0.3893, 0.972, 0.9269], ["O", "2i", 0.393, 0.8434, 0.5926], ["O", "2i", 0.4448, 0.887, 0.3563], ["O", "2i", 0.4321, 0.4711, 0.62]], "relaxed_in": "r²SCAN", "starting_structure": "a measured one from the Crystallography Open Database"}, "values": {"refractive_index_at_long_wavelengths": 2.06, "electronic_permittivity": 4.25, "refractive_index_at_589_nm": 2.13, "refractive_index_at_589_nm_by_polarisation": {"at 32° from b": 2.09, "at 44° from a": 2.11, "at 31° from c": 2.18}, "birefringence_at_long_wavelengths": 0.086, "birefringence_at_589_nm": 0.087, "abbe_number": 22, "onset_of_direct_absorption_at_1_per_μm_eV": 4.51, "onset_above_band_gap_eV": 0.12, "onset_of_direct_absorption_at_10_per_μm_eV": 4.81, "direct_absorption_at_589_nm_per_μm": 0, "efficiency_of_an_ideal_solar_cell_0.5_μm_thick_by_direct_absorption_percent": 0.0}, "ground_state": {"method": "r²SCAN", "program": "dft", "energy_above_hull_meV_per_atom": 17, "magnetic_order": "none"}, "notes_on_the_results": {"notes": ["Every transition is moved up by 1.06 eV, which makes the least direct gap 4.51 eV, as in HSE06. The band gap in HSE06 is 4.39 eV, and without phonons nothing is absorbed between the two.", "The transition across r²SCAN's least direct gap, at a point near k = (0.5, 0.25, 0.17), is weak: its Kane energy 2|p|²/m is 0.11 eV, as a mean over polarisations. Several states lie at each end, and the Kane energy is summed over those at one end. The first transition at that point whose mean Kane energy is 1 eV or more lies 0.64 eV higher.", "Some polarisation reaches 1 per μm at 4.51 eV, and at 4.61 eV all of them do, a spread of 0.10 eV. The first polarisation lies at 14° from a and the last at 32° from b, 79° apart.", "Up to 12 eV, the mean ε₂, smoothed by 0.1 eV, has peaks of 7.5 at 6.5 eV and 5.3 at 9.8 eV.", "The remaining notes are on the crystal's structure and ground state.", "The crystal's relaxation moved far from the starting structure."]}, "run_times": {"this_property": ["HSE06 single point with band energies (49 atoms, 12 k-points, bands at 9 k-points): 59 s on 32 vCPUs (AMD EPYC).", "r²SCAN single point with independent-particle optics (49 atoms, 30 k-points, 391 bands, k·p interpolation between the k-points): 89 s on 16 vCPUs (AMD EPYC).", "r²SCAN single point with independent-particle optics (49 atoms, 30 k-points, 1 k-point for the optics, 126 empty bands): 56 s on 16 vCPUs (AMD EPYC).", "Together these used 70 vCPU-minutes."]}}